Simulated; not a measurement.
{"formula": "InAl3P4", "space_group": "P-43m", "property": "point defect", "of": {"defect": "O on P's site"}, "method": {"name": "r²SCAN supercell at one k-point, searched from several starting structures in PBEsol, corrected for its size, and set against HSE06's band edges, with the energies of the states that are stable or nearly so from a larger supercell of 96 atoms", "program": "VASP 6.6.1, with our DFT code for the band edges and the permittivity, and pydefect 0.10.1 for the correction", "known_error": "Twenty donors' levels were 0.15 eV from measured ones on average, but the seven deeper than 0.1 eV were 0.4 off and the worst 1.4; formation energies were 0.5 eV off for Schottky and Frenkel pairs, nearly all in halides, and a like calculation of neutral oxygen vacancies was 0.8 eV off; those tests had no larger supercell."}, "notes": ["Charges from +1 to −1 were calculated, in a supercell of 48 atoms whose images lie 9.7 Å apart. There, at one mean-value k-point, away from Γ, VASP relaxed eleven defect structures with PBEsol, and then, with r²SCAN, the best at each charge that the defect held. A relaxation stops, often at its first step in the second functional, once it is predicted to gain under 4 meV more in the first or 8 meV in the second, and that gain is counted. One that runs out of steps may have up to 50 meV left. The size correction (after Kumagai and Oba) uses a static permittivity of 10.2.", "O₂ is taken as no richer than at 1000 K and 1 bar, and all else is at 0 K.", "The remaining notes are on the crystal's structure and ground state.", "The gap in r²SCAN is typically 20 to 30% too narrow, by our tests."], "caution": "Some of these results are doubtful; see the notes after them.", "values": {"host_band_gap_eV": 2.41, "stable_charges": [1, -1], "further_charges_may_be_stable": true, "transition_levels": [{"charges": "+1/-1", "above_valence_band_eV": 1.49, "below_conduction_band_eV": 0.92}], "formation_energy_with_fermi_level_at_valence_band_top_eV": {"+1": 1.44, "0": 3.02, "-1": 4.42}, "formation_energy_with_fermi_level_in_mid_gap_eV": 2.64, "growth_for_these_energies": {"favours_the_defect": "most", "chemical_potentials_from_elements_at_0_K_eV": {"O": -5.02, "P": -0.76}, "in_equilibrium_with": ["the phases into which the crystal would decompose, in its place", "elemental In", "solid AlP from the Materials Project", "solid Al₂O₃ from the Materials Project"]}, "capture_of_a_carrier": {"charge_before": -1, "captures": "hole", "zero_phonon_line_eV": 1.4, "relaxation_energy_eV": 0.59, "mean_phonon_energy_meV": 28, "huang_rhys_factor": 20.9, "classical_barrier_to_nonradiative_capture_eV": 0.27, "emission_peak_if_radiative_eV": 0.81, "emission_width_at_300_K_eV": 0.43}}, "structure": {"cell": {"a": 5.58}, "sites": [["In", "1a", 0, 0, 0], ["Al", "3c", 0, 0.5, 0.5], ["P", "4e", 0.261, 0.261, 0.261]], "relaxed_in": "r²SCAN", "starting_structure": "an ordered model of a disordered alloy, made by putting other elements into a structure from the Materials Project or the Crystallography Open Database and relaxing it with the learned potential PET-OMat"}, "ground_state": {"method": "r²SCAN", "program": "our DFT code", "energy_above_hull_meV_per_atom": 12, "magnetic_order": "none"}, "notes_on_the_results": {"notes": ["Aligned by the mean electrostatic potential, HSE06's valence-band top lies 0.30 eV below r²SCAN's, and its conduction-band bottom 0.05 eV above r²SCAN's, whose gap is 2.06 eV with the supercell's settings. Unless it is said below, a deep level stays put while those edges move, so its depth changes by that edge's shift.", "With r²SCAN, VASP also relaxed the states that are stable or nearly so in a larger supercell, of 96 atoms whose images lie 13.7 Å apart, and corrected them likewise. That changed their energies by +0.04 eV at +1, +0.02 eV at 0 and 0.00 eV at −1. The results include those changes, while the structures, the relaxation that follows a capture and any other state's energy are the first cell's. Counting from the valence-band top, the first cell alone gave (+1/−1) at 1.51 eV.", "The level (+1/−1) takes more than one electron at once, but there the charge 0 lies 0.09 eV higher, so near that a negative U isn't shown.", "At a charge of +1, it has 2 Al at 1.85 Å and 1 In at 2.39 Å, where P had 3 Al at 2.38 Å and 1 In at 2.52 Å, and lies 0.6 Å off the site. At a charge of −1, it has 2 Al at 1.76 Å and 1 In at 2.58 Å, where P had 3 Al at 2.38 Å and 1 In at 2.52 Å, and lies 1.0 Å off the site, and one In atom has moved 0.8 Å towards the defect's site.", "These energies put the crystal 12 meV per atom above its competing phases of other formulas, which is within the functional's error, so it is taken as level with them, which narrows the chemical potentials' range or fixes them.", "At a charge of −1 the defect can capture a hole from the valence-band top, which frees 1.40 eV. The atoms then move, by 5.1 amu^½ Å in mass-weighted distance, and give 0.59 eV to phonons, so the emission peaks at 0.81 eV. Of that relaxation, 0.05 eV is the correction for the cell's size, mostly for the ions' polarisation beyond it. The motion and its forces are only those within the cell. By the forces that set off that motion, the phonons' mean energy is 28 meV, and so the Huang–Rhys factor is 21. That makes the band 0.31 eV wide at half its height in the cold, and 0.43 eV at 300 K. The two states' parabolas cross 0.27 eV up, which is the classical barrier to capture without light. Any error in HSE06's gap passes into these energies. This capture is at the level (0/−1), 1.40 eV above the valence-band top and 1.01 eV below the conduction-band bottom. That isn't among the levels above, since the state at a charge of 0 misses being stable by 0.09 eV where it comes nearest. In that state, with one unpaired electron and 59% of the atoms' spin on one Al, one In and one O, it has 2 Al at 1.82 Å and 1 In at 2.41 Å, where P had 3 Al at 2.38 Å and 1 In at 2.52 Å, and lies 0.7 Å off the site. Stiff modes rule the phonons' mean energy, so the Huang–Rhys factor is a lower bound. In our tests in GaN, this method's emission peaks were 0.15 to 0.9 eV too low.", "Only the nearest neighbours are listed, so longer bonds may be left out. HSE06 often makes so wide a gap too narrow, by a few tenths of an eV or, in the widest, by over 2 eV, so levels may lie further from one edge or both than is given, and one just inside the true gap may be missed. The edges' error also passes into the formation energies of charged states, and of those with a shallow or localised carrier."]}, "run_times": {"this_property": ["Our DFT code, r²SCAN single point (8 atoms, 54 k-points): 6 s on 4 vCPUs (AMD EPYC).", "Our DFT code, HSE06 single point (8 atoms, 54 k-points): 10 s on 16 vCPUs (AMD EPYC).", "Our DFT code, r²SCAN single point with band energies (8 atoms, 108 k-points, bands at 4 k-points): 5 s on 4 vCPUs (AMD EPYC).", "Our DFT code, r²SCAN DFPT Γ-point phonons, permittivity and Born charges with their ground state (8 atoms, 5×5×5 k-mesh, 5×5×5 k-mesh for the density and further k-points of its own for the field's response): 13 s on 16 vCPUs (AMD EPYC).", "pydefect, finite-size charge corrections, 13 runs: 2 to 3 s each on 4 vCPUs, summing to 32 s.", "Its runs, timed or not, include those on the perfect crystal, and any on an element, but not those behind its hull of competing phases."]}}